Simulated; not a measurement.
{"formula": "LaCo3B", "space_group": "Imma", "property": "magnetic ground state among collinear orders", "method": {"name": "r²SCAN", "program": "dft", "known_error": "On metals of V to Ni other than oxides and halides in our tests, it told rightly whether a magnet has a net moment or is an antiferromagnet in 82 of 96, made strong magnets' net moments 14% too large on average, and gave moments to 13 of 22 that have no magnetic order. Its competing phases and elements may have used any of our builds. Put on one zero, their energies agreed within 0.13 meV per atom in nine of ten, but about one magnetic run in fifty ended in another state."}, "notes": ["The moments are spins alone, and a site's is that within a sphere whose radius is about 0.4 of its atom's shortest bond.", "A label such as Co1 counts that element's sites, in the structure's order.", "Moments that are too large can reverse the polarisation's sign, as they do in iron.", "r²SCAN puts the magnetic metals Cr, Fe and Co too low in energy beside many of their compounds, so one that has been made can seem unstable, most of all where that element is among its competing phases.", "In our tests r²SCAN made most magnetic metals' net moments too large, a few by over half. A weak moment can be several times too large, and even a large one may not be real."], "caution": "Some of these results are doubtful; see the notes after them.", "values": {"magnetic_order": "ferromagnetic", "kind_of_order_is_decided_in_this_method": false, "net_moment_μB_per_formula_unit": 3.65, "magnetisation_T": 0.58, "site_moments_μB": {"La": -0.15, "Co1": 1.52, "Co2": 1.4, "B": -0.06}, "spin_polarisation_at_fermi_level_percent": -18, "list_of_orders": [{"order": "parallel spins", "energy_meV_per_magnetic_atom": 0}, {"order": "spins opposed in none of the Co2–Co2 pairs at 2.30 Å, 1/4 of the Co1–Co2 pairs at 2.40 Å and none of the Co1–Co1 pairs at 3.85 Å", "energy_meV_per_magnetic_atom": 32}, {"order": "spins opposed in all of the Co2–Co2 pairs at 2.30 Å, none of the Co1–Co2 pairs at 2.40 Å and all of the Co1–Co1 pairs at 3.85 Å", "energy_meV_per_magnetic_atom": 82}]}, "structure": {"cell": {"a": 5.057, "b": 7.7, "c": 7.552}, "sites": [["La", "4e", 0, 0.25, 0.4134], ["Co", "4a", 0, 0, 0], ["Co", "8g", 0.25, 0.6005, 0.25], ["B", "4e", 0, 0.25, 0.9043]], "relaxed_in": "r²SCAN", "starting_structure": "a guess, made by putting other elements into another crystal's structure, and relaxing or resizing it with learned potentials"}, "ground_state": {"method": "r²SCAN", "program": "dft", "energy_above_hull_meV_per_atom": 116}, "notes_on_the_results": {"notes": ["By their coarse meshes of k-points, the list's energies can be several meV off.", "The polarisation is averaged over about 0.1 eV, and is negative since it favours the minority spin.", "Learned potentials relaxed some other structures of this formula and put them higher, and DFT didn't calculate them, so one may still be lower.", "The magnetic order is undecided, since the lowest states are too close to rank with confidence. One of them has opposed spins and no net moment, and the values are for another.", "This is the lowest state found from 12 collinear starts. The list's distances and energies, per Co, are from rougher runs with fewer k-points, on the structure relaxed from parallel spins. With the two compared states relaxed and with the full k-points, the best other state (spins opposed in all of the Co2–Co2 pairs at 2.30 Å, none of Co1–Co2 at 2.40 Å and all of Co1–Co1 at 3.85 Å) lies 1.2 meV per Co higher. That state (spins opposed in all of the Co2–Co2 pairs at 2.30 Å, none of Co1–Co2 at 2.40 Å and all of Co1–Co1 at 3.85 Å) ends in a cell of another shape, which differs from this one by a strain of up to 8%, so the difference isn't a coupling of the spins alone. The list leaves out further states, from +95 up.", "A start with parallel spins that is relaxed from the best other state's structure reaches no clearly lower form."]}}